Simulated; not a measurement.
{"series": "A free film of a compound in the phase polar orthorhombic (Pca2₁) with (001) faces, 6 layers of cations thick, in a 1×2 cell, at its crystal's own lattice, with 2 × (OH⁻ added on the polarisation's positive face and H⁺ added on its negative one) in the cell, doped with 1 × (1 Mg for the host's cation and 1 O vacancy) in the cell", "what_changes": "the compound", "about": "These values are gathered from the members' own records, and the series may have further members that aren't given here. A pair of members is compared in the methods that have both. The methods disagree on it if two put it in opposite orders, each by more than any stated margin, and it's otherwise too close to tell if one is within that margin. Signs are counted likewise. A percentage is null where the mean size is within the margin. Agreement between methods doesn't show that they're right.", "quantities": [{"quantity": "the segregation energy from the middle to the top layer, in eV for each atom of the first-named dopant", "methods_and_checks": ["Single points, in VASP unless another code is named, on r²SCAN+rVV10 structures that the learned potential PET-MAD searched, at 0 K with static nuclei. One-shot HSE06 is HSE06's energy and levels on r²SCAN+rVV10's orbitals, without self-consistency. Each member is in the lowest form that was found to keep its phase and its dopants' depth, and their sites in those needn't be alike. r²SCAN+rVV10's segregation energies, against 4 estimated from annealed surfaces (Y in ZrO2 and Al2O3, Ca in MgO and Mg in Al2O3): 143% off on average (our mark is 50%), and 3 are too large in size; 4 of 4 have the right sign. This missed our marks. Their trends across dopants, and the solution energies, are unchecked. A search with twice the effort, from another seed, found a lower form, by over 0.05 eV a cell, in 3 of 35 of the dopants' depths that keep their phase. The largest gain was 1.05 eV a cell, or 70% of their mean solution energy."], "members": [{"member": "HfO2", "note": "Its record lists doubts. With the dopants in the middle, the bonds of a face's layer change by 0.42 Å, though the film passes our mark, so the values that count from it include that rearrangement. Its top is the polarisation's negative face.", "r²SCAN+rVV10": -0.737, "r²SCAN": -0.566, "PBEsol": -0.559, "LDA": -0.839, "one-shot HSE06": -0.546}, {"member": "ZrO2", "note": "Its record lists doubts. With the dopants in the middle, the bonds of a face's layer change by 0.50 Å, though the film passes our mark, so the values that count from it include that rearrangement. Its top is the polarisation's negative face.", "r²SCAN+rVV10": -0.804, "r²SCAN": -0.645, "PBEsol": -0.635, "LDA": -0.889, "one-shot HSE06": -0.572}, {"member": "Hf0.5Zr0.5O2", "note": "Its record lists doubts. With the dopants in the middle, the bonds of a face's layer change by 0.50 Å, though the film passes our mark, so the values that count from it include that rearrangement. Its top is the polarisation's negative face.", "r²SCAN+rVV10": -0.974, "r²SCAN": -0.769, "PBEsol": -0.758, "LDA": -1.083, "one-shot HSE06": -0.748}], "agreement": {"margin": 0.03, "all methods": {"on_each_member's_sign": {"agree": 3, "disagree": 0}, "on_each_pair's_order": {"agree": 2, "disagree": 0, "too_close_to_tell": 1}}, "r²SCAN against r²SCAN+rVV10": {"on_each_member's_sign": {"agree": 3, "disagree": 0}, "on_each_pair's_order": {"agree": 3, "disagree": 0}, "mean_difference": 0.178, "mean_absolute_difference_as_percent_of_the_mean_size": 21.3, "mean_absolute_difference_in_changes_between_members_as_percent_of_their_mean_size": 19.4}, "PBEsol against r²SCAN+rVV10": {"on_each_member's_sign": {"agree": 3, "disagree": 0}, "on_each_pair's_order": {"agree": 3, "disagree": 0}, "mean_difference": 0.188, "mean_absolute_difference_as_percent_of_the_mean_size": 22.4, "mean_absolute_difference_in_changes_between_members_as_percent_of_their_mean_size": 19.8}, "LDA against r²SCAN+rVV10": {"on_each_member's_sign": {"agree": 3, "disagree": 0}, "on_each_pair's_order": {"agree": 3, "disagree": 0}, "mean_difference": -0.0987, "mean_absolute_difference_as_percent_of_the_mean_size": 11.8, "mean_absolute_difference_in_changes_between_members_as_percent_of_their_mean_size": 10.1}, "one-shot HSE06 against r²SCAN+rVV10": {"on_each_member's_sign": {"agree": 3, "disagree": 0}, "on_each_pair's_order": {"agree": 2, "disagree": 0, "too_close_to_tell": 1}, "mean_difference": 0.216, "mean_absolute_difference_as_percent_of_the_mean_size": 25.8, "mean_absolute_difference_in_changes_between_members_as_percent_of_their_mean_size": 17.3}}}, {"quantity": "the segregation energy from the middle to the bottom layer, in eV for each atom of the first-named dopant", "methods_and_checks": ["Single points, in VASP unless another code is named, on r²SCAN+rVV10 structures that the learned potential PET-MAD searched, at 0 K with static nuclei. One-shot HSE06 is HSE06's energy and levels on r²SCAN+rVV10's orbitals, without self-consistency. Each member is in the lowest form that was found to keep its phase and its dopants' depth, and their sites in those needn't be alike. r²SCAN+rVV10's segregation energies, against 4 estimated from annealed surfaces (Y in ZrO2 and Al2O3, Ca in MgO and Mg in Al2O3): 143% off on average (our mark is 50%), and 3 are too large in size; 4 of 4 have the right sign. This missed our marks. Their trends across dopants, and the solution energies, are unchecked. A search with twice the effort, from another seed, found a lower form, by over 0.05 eV a cell, in 3 of 35 of the dopants' depths that keep their phase. The largest gain was 1.05 eV a cell, or 70% of their mean solution energy."], "members": [{"member": "HfO2", "note": "Its record lists doubts. With the dopants in the middle, the bonds of a face's layer change by 0.42 Å, though the film passes our mark, so the values that count from it include that rearrangement. Its top is the polarisation's negative face.", "r²SCAN+rVV10": -0.189, "r²SCAN": -0.106, "PBEsol": -0.031, "LDA": -0.1, "one-shot HSE06": -0.069}, {"member": "ZrO2", "note": "Its record lists doubts. With the dopants in the middle, the bonds of a face's layer change by 0.50 Å, though the film passes our mark, so the values that count from it include that rearrangement. Its top is the polarisation's negative face.", "r²SCAN+rVV10": -0.339, "r²SCAN": -0.243, "PBEsol": -0.118, "LDA": -0.214, "one-shot HSE06": -0.196}, {"member": "Hf0.5Zr0.5O2", "note": "Its record lists doubts. With the dopants in the middle, the bonds of a face's layer change by 0.50 Å, though the film passes our mark, so the values that count from it include that rearrangement. Its top is the polarisation's negative face.", "r²SCAN+rVV10": -0.464, "r²SCAN": -0.354, "PBEsol": -0.251, "LDA": -0.348, "one-shot HSE06": -0.285}], "agreement": {"margin": 0.03, "all methods": {"on_each_member's_sign": {"agree": 3, "disagree": 0}, "on_each_pair's_order": {"agree": 3, "disagree": 0}}, "r²SCAN against r²SCAN+rVV10": {"on_each_member's_sign": {"agree": 3, "disagree": 0}, "on_each_pair's_order": {"agree": 3, "disagree": 0}, "mean_difference": 0.0963, "mean_absolute_difference_as_percent_of_the_mean_size": 29.1, "mean_absolute_difference_in_changes_between_members_as_percent_of_their_mean_size": 9.8}, "PBEsol against r²SCAN+rVV10": {"on_each_member's_sign": {"agree": 3, "disagree": 0}, "on_each_pair's_order": {"agree": 3, "disagree": 0}, "mean_difference": 0.197, "mean_absolute_difference_as_percent_of_the_mean_size": 59.7, "mean_absolute_difference_in_changes_between_members_as_percent_of_their_mean_size": 22.9}, "LDA against r²SCAN+rVV10": {"on_each_member's_sign": {"agree": 3, "disagree": 0}, "on_each_pair's_order": {"agree": 3, "disagree": 0}, "mean_difference": 0.11, "mean_absolute_difference_as_percent_of_the_mean_size": 33.3, "mean_absolute_difference_in_changes_between_members_as_percent_of_their_mean_size": 13.1}, "one-shot HSE06 against r²SCAN+rVV10": {"on_each_member's_sign": {"agree": 3, "disagree": 0}, "on_each_pair's_order": {"agree": 3, "disagree": 0}, "mean_difference": 0.147, "mean_absolute_difference_as_percent_of_the_mean_size": 44.6, "mean_absolute_difference_in_changes_between_members_as_percent_of_their_mean_size": 21.5}}}, {"quantity": "the solution energy in the middle, against the dopants' and the host's own compounds, in eV for each atom of the first-named dopant", "methods_and_checks": ["Single points, in VASP unless another code is named, on r²SCAN+rVV10 structures that the learned potential PET-MAD searched, at 0 K with static nuclei. One-shot HSE06 is HSE06's energy and levels on r²SCAN+rVV10's orbitals, without self-consistency. Each member is in the lowest form that was found to keep its phase and its dopants' depth, and their sites in those needn't be alike. r²SCAN+rVV10's segregation energies, against 4 estimated from annealed surfaces (Y in ZrO2 and Al2O3, Ca in MgO and Mg in Al2O3): 143% off on average (our mark is 50%), and 3 are too large in size; 4 of 4 have the right sign. This missed our marks. Their trends across dopants, and the solution energies, are unchecked. A search with twice the effort, from another seed, found a lower form, by over 0.05 eV a cell, in 3 of 35 of the dopants' depths that keep their phase. The largest gain was 1.05 eV a cell, or 70% of their mean solution energy."], "members": [{"member": "HfO2", "note": "Its record lists doubts. With the dopants in the middle, the bonds of a face's layer change by 0.42 Å, though the film passes our mark, so the values that count from it include that rearrangement. Its top is the polarisation's negative face.", "r²SCAN+rVV10": 0.543, "r²SCAN": 0.37, "PBEsol": 0.33, "LDA": 0.577, "one-shot HSE06": 0.266}, {"member": "ZrO2", "note": "Its record lists doubts. With the dopants in the middle, the bonds of a face's layer change by 0.50 Å, though the film passes our mark, so the values that count from it include that rearrangement. Its top is the polarisation's negative face.", "r²SCAN+rVV10": 0.763, "r²SCAN": 0.576, "PBEsol": 0.48, "LDA": 0.763, "one-shot HSE06": 0.451}, {"member": "Hf0.5Zr0.5O2", "note": "Its record lists doubts. With the dopants in the middle, the bonds of a face's layer change by 0.50 Å, though the film passes our mark, so the values that count from it include that rearrangement. Its top is the polarisation's negative face.", "r²SCAN+rVV10": 0.792, "r²SCAN": 0.586, "PBEsol": 0.51, "LDA": 0.809, "one-shot HSE06": 0.464}], "agreement": {"margin": 0.03, "all methods": {"on_each_member's_sign": {"agree": 3, "disagree": 0}, "on_each_pair's_order": {"agree": 2, "disagree": 0, "too_close_to_tell": 1}}, "r²SCAN against r²SCAN+rVV10": {"on_each_member's_sign": {"agree": 3, "disagree": 0}, "on_each_pair's_order": {"agree": 2, "disagree": 0, "too_close_to_tell": 1}, "mean_difference": -0.189, "mean_absolute_difference_as_percent_of_the_mean_size": 27.0, "mean_absolute_difference_in_changes_between_members_as_percent_of_their_mean_size": 13.3}, "PBEsol against r²SCAN+rVV10": {"on_each_member's_sign": {"agree": 3, "disagree": 0}, "on_each_pair's_order": {"agree": 2, "disagree": 0, "too_close_to_tell": 1}, "mean_difference": -0.259, "mean_absolute_difference_as_percent_of_the_mean_size": 37.1, "mean_absolute_difference_in_changes_between_members_as_percent_of_their_mean_size": 28.1}, "LDA against r²SCAN+rVV10": {"on_each_member's_sign": {"agree": 3, "disagree": 0}, "on_each_pair's_order": {"agree": 2, "disagree": 0, "too_close_to_tell": 1}, "mean_difference": 0.017, "mean_absolute_difference_as_percent_of_the_mean_size": 2.4, "mean_absolute_difference_in_changes_between_members_as_percent_of_their_mean_size": 13.7}, "one-shot HSE06 against r²SCAN+rVV10": {"on_each_member's_sign": {"agree": 3, "disagree": 0}, "on_each_pair's_order": {"agree": 2, "disagree": 0, "too_close_to_tell": 1}, "mean_difference": -0.306, "mean_absolute_difference_as_percent_of_the_mean_size": 43.7, "mean_absolute_difference_in_changes_between_members_as_percent_of_their_mean_size": 20.5}}}, {"quantity": "the solution energy in the top layer, against the dopants' and the host's own compounds, in eV for each atom of the first-named dopant", "methods_and_checks": ["Single points, in VASP unless another code is named, on r²SCAN+rVV10 structures that the learned potential PET-MAD searched, at 0 K with static nuclei. One-shot HSE06 is HSE06's energy and levels on r²SCAN+rVV10's orbitals, without self-consistency. Each member is in the lowest form that was found to keep its phase and its dopants' depth, and their sites in those needn't be alike. r²SCAN+rVV10's segregation energies, against 4 estimated from annealed surfaces (Y in ZrO2 and Al2O3, Ca in MgO and Mg in Al2O3): 143% off on average (our mark is 50%), and 3 are too large in size; 4 of 4 have the right sign. This missed our marks. Their trends across dopants, and the solution energies, are unchecked. A search with twice the effort, from another seed, found a lower form, by over 0.05 eV a cell, in 3 of 35 of the dopants' depths that keep their phase. The largest gain was 1.05 eV a cell, or 70% of their mean solution energy."], "members": [{"member": "HfO2", "note": "Its record lists doubts. With the dopants in the middle, the bonds of a face's layer change by 0.42 Å, though the film passes our mark, so the values that count from it include that rearrangement. Its top is the polarisation's negative face.", "r²SCAN+rVV10": -0.194, "r²SCAN": -0.196, "PBEsol": -0.23, "LDA": -0.262, "one-shot HSE06": -0.28}, {"member": "ZrO2", "note": "Its record lists doubts. With the dopants in the middle, the bonds of a face's layer change by 0.50 Å, though the film passes our mark, so the values that count from it include that rearrangement. Its top is the polarisation's negative face.", "r²SCAN+rVV10": -0.042, "r²SCAN": -0.069, "PBEsol": -0.155, "LDA": -0.126, "one-shot HSE06": -0.12}, {"member": "Hf0.5Zr0.5O2", "note": "Its record lists doubts. With the dopants in the middle, the bonds of a face's layer change by 0.50 Å, though the film passes our mark, so the values that count from it include that rearrangement. Its top is the polarisation's negative face.", "r²SCAN+rVV10": -0.183, "r²SCAN": -0.183, "PBEsol": -0.248, "LDA": -0.274, "one-shot HSE06": -0.284}], "agreement": {"margin": 0.03, "all methods": {"on_each_member's_sign": {"agree": 3, "disagree": 0}, "on_each_pair's_order": {"agree": 2, "disagree": 0, "too_close_to_tell": 1}}, "r²SCAN against r²SCAN+rVV10": {"on_each_member's_sign": {"agree": 3, "disagree": 0}, "on_each_pair's_order": {"agree": 2, "disagree": 0, "too_close_to_tell": 1}, "mean_difference": -0.00967, "mean_absolute_difference_as_percent_of_the_mean_size": 6.9, "mean_absolute_difference_in_changes_between_members_as_percent_of_their_mean_size": 17.8}, "PBEsol against r²SCAN+rVV10": {"on_each_member's_sign": {"agree": 3, "disagree": 0}, "on_each_pair's_order": {"agree": 2, "disagree": 0, "too_close_to_tell": 1}, "mean_difference": -0.0713, "mean_absolute_difference_as_percent_of_the_mean_size": 51.1, "mean_absolute_difference_in_changes_between_members_as_percent_of_their_mean_size": 50.7}, "LDA against r²SCAN+rVV10": {"on_each_member's_sign": {"agree": 3, "disagree": 0}, "on_each_pair's_order": {"agree": 2, "disagree": 0, "too_close_to_tell": 1}, "mean_difference": -0.081, "mean_absolute_difference_as_percent_of_the_mean_size": 58.0, "mean_absolute_difference_in_changes_between_members_as_percent_of_their_mean_size": 15.1}, "one-shot HSE06 against r²SCAN+rVV10": {"on_each_member's_sign": {"agree": 3, "disagree": 0}, "on_each_pair's_order": {"agree": 2, "disagree": 0, "too_close_to_tell": 1}, "mean_difference": -0.0883, "mean_absolute_difference_as_percent_of_the_mean_size": 63.2, "mean_absolute_difference_in_changes_between_members_as_percent_of_their_mean_size": 15.1}}}, {"quantity": "the change in the top's vacuum level over the bottom's, with the dopants in the top layer, in eV", "methods_and_checks": ["Single points, in VASP unless another code is named, on r²SCAN+rVV10 structures that the learned potential PET-MAD searched, at 0 K with static nuclei. One-shot HSE06 is HSE06's energy and levels on r²SCAN+rVV10's orbitals, without self-consistency. Each member is in the lowest form that was found to keep its phase and its dopants' depth, and their sites in those needn't be alike. It hasn't been checked against measurements. A search with twice the effort, from another seed, found a lower form, by over 0.05 eV a cell, in 3 of 35 of the dopants' depths that keep their phase. The largest gain was 1.05 eV a cell, or 70% of their mean solution energy. With hydrogen on the faces, the levels depend on which of several nearly tied arrangements is lowest. In 33 of our first 94 watered films with several forms, those within 0.1 eV of each other differed by over 0.5 eV in the vacuum's step, and by up to 1.9 eV, or 30% of an ionisation energy. A doped film often has several nearly tied forms, and which is lowest can change the vacuum's step by 1 eV, or as much as its whole size."], "members": [{"member": "HfO2", "note": "Its record lists doubts. With the dopants in the middle, the bonds of a face's layer change by 0.42 Å, though the film passes our mark, so the values that count from it include that rearrangement. Its top is the polarisation's negative face.", "r²SCAN+rVV10": 0.11, "r²SCAN": 0.11, "PBEsol": 0.09, "LDA": 0.08}, {"member": "ZrO2", "note": "Its record lists doubts. With the dopants in the middle, the bonds of a face's layer change by 0.50 Å, though the film passes our mark, so the values that count from it include that rearrangement. Its top is the polarisation's negative face.", "r²SCAN+rVV10": 1.05, "r²SCAN": 1.04, "PBEsol": 1.0, "LDA": 1.02}, {"member": "Hf0.5Zr0.5O2", "note": "Its record lists doubts. With the dopants in the middle, the bonds of a face's layer change by 0.50 Å, though the film passes our mark, so the values that count from it include that rearrangement. Its top is the polarisation's negative face.", "r²SCAN+rVV10": -0.04, "r²SCAN": -0.04, "PBEsol": -0.06, "LDA": -0.06}], "agreement": {"margin": 0.05, "all methods": {"on_each_member's_sign": {"agree": 2, "disagree": 0, "too_close_to_tell": 1}, "on_each_pair's_order": {"agree": 3, "disagree": 0}}, "r²SCAN against r²SCAN+rVV10": {"on_each_member's_sign": {"agree": 2, "disagree": 0, "too_close_to_tell": 1}, "on_each_pair's_order": {"agree": 3, "disagree": 0}, "mean_difference": -0.00333, "mean_absolute_difference_as_percent_of_the_mean_size": 0.8, "mean_absolute_difference_in_changes_between_members_as_percent_of_their_mean_size": 0.9}, "PBEsol against r²SCAN+rVV10": {"on_each_member's_sign": {"agree": 2, "disagree": 0, "too_close_to_tell": 1}, "on_each_pair's_order": {"agree": 3, "disagree": 0}, "mean_difference": -0.03, "mean_absolute_difference_as_percent_of_the_mean_size": 7.5, "mean_absolute_difference_in_changes_between_members_as_percent_of_their_mean_size": 2.8}, "LDA against r²SCAN+rVV10": {"on_each_member's_sign": {"agree": 2, "disagree": 0, "too_close_to_tell": 1}, "on_each_pair's_order": {"agree": 3, "disagree": 0}, "mean_difference": -0.0267, "mean_absolute_difference_as_percent_of_the_mean_size": 6.7, "mean_absolute_difference_in_changes_between_members_as_percent_of_their_mean_size": 0.9}}}]}